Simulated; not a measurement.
{"formula": "MgIrGa3", "space_group": "P2_1/m", "property": "optical response and colour of a metal", "method": {"name": "r²SCAN", "program": "dft", "known_error": "In our tests on 21 metals, its reflectance near 633 nm missed the measured one by 4 percentage points in the median, but by 19 to 28 in copper, TiN and AuAl₂, and in an earlier test by 38 in VN."}, "notes": ["The spectrum is that of independent particles, without local fields or spin–orbit coupling. The free electrons' damping isn't calculated, but taken as 0.1 eV. The transitions between bands are smeared by 0.1 eV, and their lifetimes, which would smooth peaks and dips, are left out.", "A reflectance is a flat surface's at normal incidence, and the colour is that of its mirror reflection in daylight. They and ε are means over polarisations. The film is free-standing and has that mean ε, and the sunlight is AM1.5G. The sphere is far smaller than the wavelength, and a value for a range is a mean over photon energy.", "The lowest plasmon is taken as the first energy at which ε₁ rises through zero with an ε₂ under 2, or under 5 if that zero is sharp. The strongest peak of energy loss can lie far higher. Over 8 eV ε₁ often grazes zero, so the plasmon can be many eV wide, and another zero could have counted. Its energy hasn't been tested against measurement."], "structure": {"cell": {"a": 6.558, "b": 3.396, "c": 7.965, "beta": 107.94}, "sites": [["Mg", "2e", 0.1717, 0.25, 0.1687], ["Ir", "2e", 0.4813, 0.25, 0.7475], ["Ga", "2e", 0.0795, 0.25, 0.6515], ["Ga", "2e", 0.6624, 0.25, 0.5001], ["Ga", "2e", 0.6795, 0.25, 0.0808]], "relaxed_in": "r²SCAN", "starting_structure": "a calculated one from the Alexandria database"}, "values": {"unscreened_plasma_energy_of_free_electrons_eV": 4.33, "least_unscreened_plasma_energy_over_polarisations_eV": 3.63, "polarisation_of_plasmon_and_onset": "in the direction in which the crystal conducts best", "lowest_plasmon_eV": 15.82, "interband_onset_eV": null, "reflectance_percent": {"450 nm": 55, "550 nm": 57, "633 nm": 59, "650 nm": 59}, "permittivity_at_633_nm": {"ε1": -2.9, "ε2": 23}, "interband_ε2": {"0.5 eV": 59, "0.75 eV": 46, "1 eV": 44, "1.25 eV": 31, "1.5 eV": 32, "2 eV": 22, "3 eV": 17, "5 eV": 9.1}, "plasmonic_quality_−ε1/ε2_at_633_nm": 0.13, "colour_CIELAB": {"L*": 80, "a*": 0, "b*": 1, "C*": 2}, "sunlight_absorbed_by_an_opaque_piece_percent": 39, "daylight_through_a_10_nm_film_percent": 20, "width_of_hyperbolic_range_eV": 0.0, "absorption_of_a_small_sphere_in_water_um2_per_um3": {"400 to 700 nm": 13, "700 to 1350 nm": 4.3}, "mean_interband_ε2_from_800_to_2500_nm": 41}, "ground_state": {"method": "r²SCAN", "program": "dft", "energy_above_hull_meV_per_atom": 107, "magnetic_order": "none"}, "notes_on_the_results": {"notes": ["The free electrons' plasma energy is 4.33 eV (4.8 along b, 4.5 at 10° from c and 3.6 nearly perpendicular to the bc plane). The plasmon is given for light polarised in the direction in which the crystal conducts best. With the transitions between bands, the lowest plasmon lies at 15.82 eV, where that polarisation's ε₁ rises through zero and ε₂, with the free electrons' part, is 0.65.", "For light polarised in the direction in which the crystal conducts best, the ε₂ of the transitions between bands is already over 1 at 0.3 eV, the lowest energy that is looked at, so no onset is given. A clear window, in which it stays under 1 just above the plasmon, is looked for only where the plasmon lies under 5 eV.", "At 633 nm, by axis, ε is −8.2 + 24i nearly perpendicular to the ab plane, −3.3 + 20i along b and 2.9 + 25i at 3° from a. Depending on the polarisation, the reflectance runs from 56 to 63%, a contrast of 7 points.", "The absorption of a small sphere of it in water has no strong, clear peak between 0.5 and 5 eV, but rises to 57 μm² per μm³ by 5 eV. The sphere's plasmon needs ε₁ near −3.5 and a small ε₂.", "From 0.61 eV to 2.78 eV, ε₁ is negative for one polarisation and positive for another. But to count as hyperbolic it has to be larger in size than ε₂ in both, and no such range is 0.05 eV wide. Within that stretch it comes nearest at 0.84 eV, where ε is −22 + 46i along b and 12 + 54i at 45° from a."]}, "run_times": {"this_property": ["r²SCAN single point with independent-particle optics (10 atoms, 360 k-points, 180-point k-mesh for the optics, 129 bands, k·p interpolation between the k-points): 36 s on 16 vCPUs (AMD EPYC)."]}}